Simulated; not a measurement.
{"step": "Ir(cyclo[CCH2CH2CHCHCH2CH2CH])* → Ir* + cyclo[CCH2CH2CHCHCH2CH2CH]*", "face": "IrSi(011)", "about": "Part of a network of reactions for the thermal atomic layer deposition of IrSi on itself. The slab was cut from the crystal at rev-vdW-DF2's lattice (a = 5.556, b = 3.295, c = 6.265 Å), and is 7.4 Å thick, with its lowest 50% of atoms held and Si outermost. In rev-vdW-DF2 it had the lowest surface energy, by only 1 to 3%, of 38 endings of 9 low-index faces that aren't polar, each in its smallest cell, at chemical potentials midway between those of the film's equilibria with its two neighbouring solids. In rev-vdW-DF2's tests of this slab with Cl, CO and an adatom, a finer k-mesh than the energies' moved an energy of adsorption by up to 0.03 eV (1.6%), and more held layers by 0.07 eV (4.1%), where the percentages are of those energies' mean size.", "method": "Plane-wave PAW DFT in our DFT code. rev-vdW-DF2 made the structures and vibrations, from starts that learned potentials proposed, and r²SCAN+rVV10, optB88-vdW and RPBE are single points on those structures. optB88-vdW is close kin to rev-vdW-DF2, so their agreement shows little, and RPBE has no dispersion, so it binds large fragments too weakly. A star marks what is adsorbed. Each fragment is alone in its cell on a clean face, where a film that grows is crowded and rough. Energies are electronic, with no zero-point energy unless they say so. The slab is Ir48Si48, with its lowest 48 atoms held, in a cell of 1.57 nm² by 27.5 Å, with a dipole correction. Its k-mesh is 2×2 shifted for structures and 2×2 shifted for energies, which are extrapolated from a Gaussian smearing of 0.2 eV. Each energy had a search for lower electronic states. rev-vdW-DF2's also tested for a magnet, and the other methods have spin only where it found one. Wavenumbers are with the slab held still, so by the reduced mass the stretch of a bond to one of its atoms is too low, by up to about half where that atom is much the lighter. Reactants and products are each at their lowest found, and apart, from runs that aren't among those timed here. Atoms count as bonded within 1.22 times the sum of their covalent radii plus 0.1 Å, and hollows of different stacking aren't told apart.", "search": "The learned potential PET-MAD began 64 scans, and refined the lowest. Another learned potential climbed from 32 copies of the lowest tops. DFT tried 2 of the lowest paths, and a lower one may exist. Moves between sites and conformers are taken to be faster than the step. One calculator jumped between all these structures, which is the likely cause of any warning on its trajectory's energy.", "known_errors": ["Against 15 barriers of small molecules on Ru, Rh, Ir and NiAl, derived from measurements (three are those of functionals that match molecular beams, one of them RPBE), the mean absolute error was 0.41 eV (46% of the mean size) in rev-vdW-DF2, 0.50 (55%) in r²SCAN+rVV10, 0.35 (39%) in optB88-vdW and 0.16 (18%) in RPBE. On average rev-vdW-DF2 put the 7 from the gas 0.56 eV (77%) too low, the 5 splittings on the surface 0.29 eV (31%) too low and the 3 recombinations 0.28 eV (22%) too high. In rev-vdW-DF2, 29 differences between them of over 0.2 eV (0.87 on average) were 58% off, and 86% had the right sign. So rev-vdW-DF2 missed our pass mark (0.2 eV and 25%, with differences under 50% off and 85% right in sign). RPBE met it. Trends between faces are barely tested. No measured case had a halogen, a precursor or a large ligand, or was on Mo or a silicide.", "In all 26 whole reactions that were checked against tabulated enthalpies (of metal halides, carbonyls and RuO₄), all four methods put the way from the gaseous precursor to the film too far uphill, by a mean 1.6 to 1.9 eV a molecule (47% to 57% of the mean size). Their spread doesn't show this error, and how it's shared among the steps is unknown.", "A random 162 steps were searched again on PET-MAD alone, about three times as hard and from another seed. In rev-vdW-DF2 its top was over 0.1 eV lower (about 14% of a typical barrier) in 24, and that much higher in 11. Only 10 of the lower ones were converged saddles that lead to the products, and those were at most 0.5 eV lower.", "As a test of the program alone, VASP made r²SCAN+rVV10 single points on the same structures for 1099 steps of smaller fragments without spin. Its barriers differed from our DFT code's by a mean 0.004 eV (0.6% of their mean size), and by at most 0.03."], "outcome": "On the lowest proposed path DFT couldn't converge this step's saddle, so the barrier is only an estimate, which may be too high or too low. The top is no stationary point: DFT relaxed it with its reacting coordinates held where PET-MAD's path was highest, and with springs on any other bond within the adsorbate that was about to part. Its distances from the slab were held too, as a first relaxation slid away from that point or was otherwise unsound. ", "reaction_energy_eV": {"rev-vdW-DF2": 1.58, "r²SCAN+rVV10": 1.66, "optB88-vdW": 1.48, "RPBE": 1.76, "range": "0.28 eV, 17% of their mean size (0.18 eV without RPBE)", "signs": "agree"}, "in_rev-vdW-DF2": {"apart": {"Ir(cyclo[CCH2CH2CHCHCH2CH2CH])*": "Ir to 4 Ir and 2 Si; C to 1 Ir; C to 1 Si", "Ir*": "Ir to 4 Ir and 2 Si", "cyclo[CCH2CH2CHCHCH2CH2CH]*": "C to 1 Ir (×2); C to 1 Si (×2)"}, "at_the_top": {"bonds_to_the_slab_Å": {"Ir1–Si(s)": [2.24, 2.32], "Ir1–Ir(s)": [2.58, 2.71, 2.72, 2.8], "C2–Si(s)": [1.89]}, "own_bonds_Å": {"C2–C3": 1.35, "C3–C5": 1.51, "C5–C8": 1.54, "C8–C11": 1.5, "C11–C13": 1.34, "C13–C15": 1.51, "C2–C18": 1.51, "C15–C18": 1.54}, "bader_charge_e": -1.55, "bader_charges_e": {"Ir1": -0.92, "C2": -0.69, "C3": -0.05, "C5": 0.06, "C8": 0.05, "C11": -0.04, "C13": -0.04, "C15": 0.06, "C18": 0.04}, "work_function_eV": {"clean": 4.95, "with_it": 4.63}, "d_band_centre_of_the_bonded_atoms_when_clean_eV": -2.11, "largest_move_of_a_slab_atom_Å": 0.54, "wavenumbers_cm-1": "26 41 45 64 109 119 139 157 183 202 232 267 294 359 388 463 495 658 683 718 775 824 842 852 887 915 968 986 999 1011 1068 1080 1139 1176 1193 1218 1264 1294 1299 1311 1345 1350 1380 1395 1416 1432 1475 1594 1664 2835 2883 2900 2916 2919 2948 2954 2993 3021 3027 3047", "structure_Å": "Ir1 0.00 0.00 0.65; C2 3.39 -2.03 2.16; C3 2.93 -1.01 2.92; H4 2.43 -0.18 2.38; C5 2.98 -0.82 4.41; H6 2.89 0.26 4.62; H7 3.95 -1.13 4.82; C8 1.84 -1.53 5.16; H9 0.88 -1.11 4.80; H10 1.88 -1.25 6.23; C11 1.75 -3.02 5.03; H12 0.78 -3.43 5.34; C13 2.66 -3.91 4.60; H14 2.34 -4.95 4.57; C15 4.06 -3.66 4.10; H16 4.63 -4.60 4.21; H17 4.58 -2.92 4.71; C18 4.12 -3.27 2.61; H19 5.18 -3.20 2.29; H20 3.72 -4.12 2.02; Si(s) 0.16 -0.10 -1.66; Ir(s) 0.83 -2.29 -0.74; Ir(s) 0.36 2.28 -0.78; Ir(s) 2.39 0.32 -0.58; Ir(s) -1.79 -1.35 -0.62; Si(s) -1.85 1.24 0.43; Si(s) 3.11 -1.91 0.30"}}, "notes": ["In RPBE the top lies below the reactants or the products, so the barrier is only the rise to the higher of those."], "run_times": ["a search for a fragment's poses with the learned potential PET-MAD (116 atoms): 824 s on 16 vCPUs (AMD EPYC).", "a search for a step's saddles with the learned potential PET-MAD (116 atoms): 4,092 s on 16 vCPUs (AMD EPYC).", "rev-vdW-DF2 search for a saddle and its ends in our DFT code, with the learned potential PET-MAD choosing the steps (116 atoms): 2,749 s on 16 vCPUs (AMD EPYC).", "rev-vdW-DF2 relaxation of a slab in our DFT code (96 atoms): 55 s on 16 vCPUs (AMD EPYC).", "rev-vdW-DF2 single point on a slab in our DFT code, with a search for lower electronic states, 3 runs (96 to 116 atoms): 26 to 391 s each on 16 vCPUs (AMD EPYC).", "r²SCAN+rVV10 single point on a slab in our DFT code, with a search for lower electronic states, 2 runs (96 to 116 atoms): 161 to 246 s each on 16 vCPUs (AMD EPYC).", "optB88-vdW single point on a slab in our DFT code, with a search for lower electronic states, 2 runs (96 to 116 atoms): 31 to 63 s each on 16 vCPUs (AMD EPYC).", "RPBE single point on a slab in our DFT code, with a search for lower electronic states, 2 runs (96 to 116 atoms): 26 to 87 s each on 16 vCPUs (AMD EPYC, Intel Xeon).", "searches for saddles and their ends with a learned potential, and not DFT (116 atoms): 44 s on one shared H100.", "rev-vdW-DF2 relaxation of a held top in our DFT code, with the learned potential PET-MAD choosing the steps (116 atoms): 209 s on 16 vCPUs (Intel Xeon).", "rev-vdW-DF2 force constants of an adsorbate by finite differences in our DFT code, 4 runs (116 atoms): 799 to 1,696 s each on 16 vCPUs (AMD EPYC, Intel Xeon)."]}